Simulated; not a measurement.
{"formula": "BeSiN2", "space_group": "Pna2_1", "property": "relaxed structure and ground state", "method": {"name": "r²SCAN", "program": "VASP 6.6.1", "in_general": "The crystal is relaxed with density functional theory in VASP, a plane-wave PAW code, using r²SCAN, a meta-GGA functional, with spin. DFT starts from a learned potential's guess (PET-MAD or PET-OMat) where that lies near the starting structure, and from the starting structure too where the guess goes far. A few collinear magnetic orders are tried wherever a moment survives, and the relaxation keeps the starting symmetry unless such an order lowers it. All this is at 0 K, for perfectly ordered crystals, without zero-point energy, spin–orbit coupling, a Hubbard U or long-range dispersion forces. VASP gives the energies, forces and stresses, and our own optimiser moves the atoms and the cell, with the stress corrected for the finite cutoff."}, "values": {"volume_Å3_per_atom": 8.35, "density_g_per_cm3": 3.24, "formation_energy_eV_per_atom": -1.393, "cohesive_energy_eV_per_atom": 5.9, "band_gap_eV": 5.81, "least_direct_gap_eV": 5.97, "magnetic_order": "none"}, "structure": {"cell": {"a": 4.973, "b": 5.745, "c": 4.676}, "sites": [["Be", "4a", 0.0829, 0.1253, 0], ["Si", "4a", 0.0849, 0.625, -0.0002], ["N", "4a", 0.085, 0.1284, 0.3799], ["N", "4a", 0.0788, 0.6219, 0.3738]], "relaxed_in": "r²SCAN", "starting_structure": "a measured one from the Crystallography Open Database", "before_relaxation": {"space_group": "Pna2_1", "cell": {"a": 4.977, "b": 5.747, "c": 4.674}, "sites": [["Be", "4a", 0.083, 0.125, 0], ["Si", "4a", 0.083, 0.625, 0], ["N", "4a", 0.083, 0.125, 0.376], ["N", "4a", 0.083, 0.625, 0.376]]}}, "measured": ["Measured at an unlisted temperature: a = 4.977 Å, b = 5.747 Å and c = 4.674 Å (Eckerlin, Zeitschrift für anorganische und allgemeine Chemie 353, 225, 1967; COD 1535904). The relaxed volume is 0.1% smaller. In the measured cell, the relaxed fractional coordinates put every atom within 0.03 Å of its measured place."], "notes_on_the_results": {"notes": ["Relaxed BeSiN₂: space group Pna2_1, 16 atoms in the primitive cell, 8.35 Å³ per atom, 3.24 g/cm³", "Neighbours: Be has 4 N (1 at 1.76, 1 at 1.77 and 2 at 1.78 Å) [BeN₄ tetrahedron]. Si has 4 N (1 at 1.73, 2 at 1.74 and 1 at 1.75 Å) [SiN₄ tetrahedron]. N1 has 2 Si at 1.73 and 1.74 Å and 2 Be at 1.77 and 1.78 Å. N2 has 2 Si at 1.74 and 1.75 Å and 2 Be at 1.76 and 1.78 Å. The shortest Be–Si distance is 2.86 Å, Be–Be 2.87 Å and Si–Si 2.87 Å.", "Formation energy: −1.393 eV per atom, from hcp Be (space group P6_3/mmc), Si (space group Fd-3m) and N₂ molecules.", "Magnetism: no moments survive from a start with parallel spins.", "Band gap (r²SCAN): 5.81 eV, indirect, from Γ to a point near k = (0, 0.35, 0). The least direct gap is 5.97 eV, at a point near k = (0, 0.28, 0). Here k is in the reciprocal axes of the conventional cell."]}, "run_times": {"this_calculation": ["VASP, r²SCAN single point, 2 runs (16 atoms): 87 s (36 k-points, spin-polarised, light settings) and 1.8 min (150 k-points) on 4 vCPUs (AMD EPYC).", "The learned potential PET-OMat, finite-difference Hessian to precondition DFT's relaxation (16 atoms): 13 s on 4 vCPUs (Intel Xeon).", "VASP, r²SCAN relaxation (16 atoms, 36 k-points, 2 steps): 93 s on 4 vCPUs (AMD EPYC).", "VASP, r²SCAN single point with band energies (16 atoms, 72 k-points, bands at 133 k-points): 4.9 min on 4 vCPUs (AMD EPYC).", "Together these used 40 vCPU-minutes."]}}